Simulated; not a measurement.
{"film": "amorphous Ga–Zn oxide (Ga:Zn = 1:1)", "defect": "one added H", "series": "Added H atoms in amorphous Ga–Zn oxide (Ga:Zn = 1:1), from site to site", "method": "Plane-wave PAW DFT in our DFT code, at the one k-point (¼, ¼, ¼) and at the film's own fixed lattice. r²SCAN found the structures, with the middle of a smooth cutoff at 330 eV in the searches and then at 540 eV. HSE06, DD-PBE0 and HISS are single points at those structures, at 510 eV. DD-PBE0 has 1/ε∞ = 0.306 of exact exchange, by the film's calculated ε∞, and HISS is a double range-separated hybrid. An even number of electrons was relaxed without spin, and then tested for a lower magnetic state in r²SCAN, but in the hybrids only at saddles with a narrow gap. \"HSE06, relaxed\" is no single point, but has each structure converged again in HSE06. At each charge DFT relaxed starting structures about the site, and for a full shell that stayed there a learned potential proposed more. The lowest form at the site was taken, which needn't be the lowest in the cell. Where hops were searched, it then settled, step by step, into any lower minimum that it reaches with its electrons kept, either over less than 0.2 eV or, if that minimum is no hop away, by a way no higher than its lowest hop. Values are for the settled form unless they say otherwise. H was searched throughout one sphere, of radius 3.5 Å about an O, so its forms lie at different places. At +1 it's a hydroxyl. At −1 it was searched as H⁻ on metal, and separately as a hydroxyl beside two electrons that metals trap within 4.2 Å of the H, and a level takes the lower of those in each method unless it says otherwise. That second search mostly began by drawing two metals together as the O between them made way. It had no learned potential, hops or settling, so how fast its form arises is unknown, and charge 0 wasn't started from it. A formation energy has the Fermi level at the conduction edge, counts O from ½O₂ and H from ½H₂ at rest, and has Kumagai and Oba's correction for a charge's images. A level (q/q′) is the Fermi level at which those charges tie. Levels are counted from the same method's conduction edge in the perfect cell, with its atoms at rest, so a negative one is in the gap and a positive one in the band. That edge is at Γ, from a 2×2×2 mesh. Electrons that spread over more than a quarter of the atoms are the band's, and give no value. Atoms' shares and charges, lengths and harmonic wavenumbers are r²SCAN's. A free energy adds the ideal gas and three modes for each atom that comes or goes, and no other change in the film's vibrations or edges. To see whether the glass itself had relaxed, each full shell's form was undone, with any missing O put back in the best of up to 25 holes. A form one hop away wasn't, and may include such a gain. It's the end of one of the lowest few hops, and others may end lower. In, Ga and Zn count as bonded to O within 2.65, 2.35 and 2.5 Å, and to H within 2.45, 2.2 and 2.25. A bond to O is broken or made if it passes that by 0.15 Å on both sides. Coordinates are in Å from the O, the vacant site, the H or the middle of two H.", "film's_making": "The film is modelled by 8 cubic, periodic and stoichiometric cells of 162 atoms, with no surface and no hydrogen of their own. A learned potential cooled each from a melt, at 10 K/ps from 1,900 to 700 K, at no pressure. r²SCAN relaxed the cells to zero pressure, though a cube keeps a shear stress of about 1 GPa, and aged them: it put a vacancy (neutral, and +2) or a proton at each O, or a hydride beside each metal atom, relaxed, undid that and relaxed again, and kept any form that was over 0.04 eV lower with no O–O or metal–metal bond. A wider search can still find lower ones. A sputtered or ALD film isn't made so, and its structure may differ.", "known_errors": "At 34 sites r²SCAN's search was repeated with twice the effort and another seed. Of their 60 forms, 49 kept their energy within 0.05 eV. Seven came out lower, by up to 0.4 eV (about 30% of r²SCAN's gap), and four higher, by up to 0.75. Forms in five compositions were relaxed again in cells eight times as large, in r²SCAN at the lower cutoff and with no new search. Some bare vacancies then gave their electrons to the band, and fell by 0.4 to 1.5 eV (30% of r²SCAN's gap or more), so the small cell can hold forms that a film wouldn't. They were all three neutral ones whose filled level lay within 0.3 eV of the conduction edge, three of 13 from there to 0.7, and seven of nine at +1 within 0.6, but none of 13 deeper forms. With electrons kept at the defect, 39 levels moved by 0.05 eV (root mean square; 4% of that gap), and 81 formation energies by 0.06, but 20 others, in which more than five atoms move over 0.5 Å, by 0.18 (15%). At the same structures, 16 r²SCAN levels differed in VASP by 0.04 eV, and 40 formation energies by 0.07 (root mean squares; 3 and 5% of the gap). From each method's conduction edge, 29 levels lay on average 0.57 eV higher in r²SCAN than in the RPA with G₀W₀'s edge, and 0.40 higher in HSE06 (19 and 14% of G₀W₀'s gap). DD-PBE0's and HISS's differed from the RPA's by 2 and 5% of it (root mean squares), though their gaps are 17% wider. Those tests were made before the hydroxyl was searched at −1. With about twice the starts its energy stayed within 0.05 eV at 17 of 24 sites, fell at six, by up to 0.3 eV (about 25% of r²SCAN's gap), and rose at one, by 0.4. A site then also starts from the whole cell's other minima, which lowered about one in eight, by a median of 0.3 eV and up to 1.2. Others may be missed by as much. In cells eight times as large, 20 forms with two electrons trapped beside one H were relaxed again too. Five of the nine whose filled level lay over r²SCAN's conduction edge or within 0.3 eV of it gave them to the band, but none of 11 deeper ones. With their electrons kept, their levels moved by 0.05 eV (root mean square; 3% of r²SCAN's gap). With the hydroxyl, 13 r²SCAN levels differed in VASP by 0.02 eV (2% of the gap), and 11 lay on average 0.57 eV over the RPA's, HSE06's 0.36 over, DD-PBE0's 0.04 under and HISS's 0.06 over (19, 12, 1 and 2% of G₀W₀'s gap). The correction for images puts its whole charge at the H, which by a model of two point charges lowers its level by about 0.02 eV.", "lab_check": "We found no measured thermodynamic level or formation energy of this defect in an amorphous film, so those and their trends with composition are unchecked. r²SCAN and HSE06 make H a shallow donor in crystalline ZnO, In₂O₃ and β-Ga₂O₃, as H or muonium is observed to be, while DD-PBE0 and HISS put its (+1/−1) level 0.3 eV under β-Ga₂O₃'s conduction edge. In dense amorphous InGaZnO₄ each method makes the lowest H⁺ stabler than the lowest H⁻ up to the conduction edge, in all eight cells, and in HSE06 no neutral atom was stable at any of 58 sites, as measured carriers and muons imply. A hydroxyl beside two trapped electrons, which was searched after that check, is stabler than the cell's lowest H⁺ at the edge in one of them in DD-PBE0 and HISS, and in none in r²SCAN or HSE06. With no bar set, H⁻'s filled level there (at the 50 or so sites where it stood out from the valence band) was on average 27% shallower in HSE06 than a measured state that grows with H but may be OH's, and 3 to 6% deeper in HISS and DD-PBE0. Five of hydrogen's harmonic wavenumbers in crystalline ZnO and In₂O₃ were 5.3% from measured ones in r²SCAN (root mean square, with the stretches' anharmonicity taken out), which just misses our bar of 5%. HSE06's gap of amorphous InGaZnO₄ is 21% under measured ones, and DD-PBE0's and HISS's are 8 to 9% over.", "cell": {"atoms": "Ga36 Zn36 O90", "side_Å": 12.53, "film's_density_g/cm³": 5.17}, "site": "cell 2, site 155, an O that was chosen at random, apart from its cell's others", "cell's_gap_eV": {"r²SCAN": 1.89, "HSE06": 3.14, "DD-PBE0": 4.41, "HISS": 4.07, "HSE06, relaxed": 3.17}, "calculated_static_permittivity_in_the_correction": 10.8, "charges": [{"charge": "+1", "starting_structures": "54, of which 10 went to another place or bonding", "hydrogen_is": "a hydroxyl", "hydrogen": [{"nearest_O_Å": 1.035, "next_O_Å": 1.46, "between_those_O_Å": 2.49, "nearest_O's_metals": "Ga at 1.83 Å (4 O), Zn at 2.00 Å (4 O)", "Bader_charge_e": 0.62}], "from_the_chosen_site_Å": 3.62, "film's_change": {"furthest_move": "O by 0.39 Å", "bonds_made": "1 Zn–O"}, "atoms_within_3.5_Å_xyz": "H 0.00 0.00 0.00; O -0.44 -0.77 -0.53; O 0.61 0.96 0.91; Ga -1.62 -1.44 0.69; Zn -0.99 0.46 -2.00; Ga 2.03 -0.34 1.13; Ga -0.63 1.17 2.27; O 2.48 -0.57 -0.75; O -2.06 -0.02 1.79; O -1.37 2.16 -1.07; Zn 0.25 2.83 0.08; Zn 1.43 -1.34 -2.20; O 1.04 -0.70 2.85; O 0.44 -0.08 -3.19; O -0.95 -2.87 1.68", "H's_wavenumbers_cm⁻¹": [2374, 1332, 1182], "formation_energy_eV": {"r²SCAN": -0.49, "HSE06": -0.25, "DD-PBE0": 0.26, "HISS": 0.1, "HSE06, relaxed": -0.24}, "of_which_the_images'_correction_in_r²SCAN_eV": 0.14, "to_add_for_a_free_energy_eV": {"for its H, against 0.05 bar of H₂": {"100 °C": 0.42}}}, {"charge": "0", "searched_without": "any start from the hydroxyl beside trapped electrons, which with one electron may be a form too, and the lowest", "starting_structures": "2, of which 1 trapped their charge elsewhere in the film and 1 gave electrons to the conduction band", "no_form": "r²SCAN found none here, and the hybrids weren't tried."}, {"charge": "−1", "searched_as": "H⁻ on metal", "starting_structures": "45, of which 6 went to another place or bonding and 3 gave electrons to the conduction band", "hydrogen_is": "H on metal", "hydrogen": [{"nearest_O_Å": 2.532, "its_metals": "Ga at 1.56 Å (3 O)", "Bader_charge_e": -0.39}], "from_the_chosen_site_Å": 2.55, "film's_change": {"furthest_move": "Ga by 0.81 Å", "move_over_0.5_Å": "1 Ga", "bonds_broken": "1 Ga–O and 1 Zn–O", "bonds_made": "1 Zn–O"}, "atoms_within_3.5_Å_xyz": "H 0.00 0.00 0.00; Ga 0.08 1.44 0.60; Zn 2.38 0.05 -0.41; O -1.73 -1.83 -0.27; O 1.83 1.88 -0.01; O 1.77 -0.85 -2.03; O -1.27 2.54 -0.04; O 0.04 1.56 2.43; O -2.47 0.66 -1.43; Ga -2.02 -1.09 -1.90; O 2.59 -0.58 1.43; O 0.35 -2.23 2.14; Ga -1.42 2.12 -2.01; Zn 1.56 0.46 2.83; Zn -0.95 -3.06 0.95; Ga 0.79 -2.40 -2.33; Zn -3.07 -1.25 1.06", "H's_wavenumbers_cm⁻¹": [1919, 703, 591], "highest_filled_Kohn–Sham_level_with_over_8%_on_H,_where_near_or_over_the_valence_edge_eV": {"HSE06": -2.76, "DD-PBE0": -4.01, "HISS": -3.69, "HSE06, relaxed": -2.76}, "formation_energy_eV": {"r²SCAN": 0.46, "HSE06": 0.29, "DD-PBE0": -0.23, "HISS": -0.07, "HSE06, relaxed": 0.28}, "of_which_the_images'_correction_in_r²SCAN_eV": 0.11, "to_add_for_a_free_energy_eV": {"for its H, against 0.05 bar of H₂": {"100 °C": 0.31, "250 °C": 0.43}}}, {"charge": "−1", "searched_as": "a hydroxyl beside two trapped electrons", "starting_structures": "84, of which 8 went to another place or bonding, 8 trapped their charge elsewhere in the film and 3 gave electrons to the conduction band", "hydrogen_is": "a hydroxyl", "hydrogen": [{"nearest_O_Å": 0.979, "next_O_Å": 1.93, "between_those_O_Å": 2.82, "nearest_O's_metals": "Ga at 1.86 Å (4 O), Zn at 2.14 Å (5 O)", "Bader_charge_e": 0.61}], "trapped_electrons": {"of_the_highest_filled_level": "Zn with 3 O has 15% (and gains 0.42 e), Zn with 3 O has 15% (and gains 0.46 e), Zn with 3 O has 14% (and gains 0.39 e)", "closest_of_those_metals": "Zn–Zn at 2.50 Å, against 2.75 in the perfect film"}, "from_the_chosen_site_Å": 2.66, "film's_change": {"furthest_move": "O by 3.87 Å", "move_over_0.5_Å": "2 O and 5 Zn", "bonds_broken": "1 Ga–O and 10 Zn–O", "bonds_made": "7 Zn–O"}, "atoms_within_3.5_Å_xyz": "H 0.00 0.00 0.00; O -0.53 0.72 -0.40; O 1.08 -0.69 1.44; Ga 0.72 1.83 -1.22; Zn -2.30 0.60 0.78; O 0.70 -1.29 -2.14; O 2.32 1.45 -0.35; Zn 2.08 0.98 1.59; O -2.56 -1.24 -0.21; Zn -1.18 -1.86 -1.92; Zn -0.31 -0.88 2.82; O -1.52 0.53 2.54; Ga 2.23 -2.08 1.26; O -0.74 -3.32 -0.66; Zn -0.44 2.96 1.75", "H's_wavenumbers_cm⁻¹": [3480, 1171, 634], "trapped_electrons'_Kohn–Sham_level_eV": {"r²SCAN": -1.19, "HSE06": -1.98, "DD-PBE0": -3.11, "HISS": -2.62, "HSE06, relaxed": -1.92}, "formation_energy_eV": {"r²SCAN": -0.18, "HSE06": -0.4, "DD-PBE0": -0.93, "HISS": -0.75, "HSE06, relaxed": -0.41}, "of_which_the_images'_correction_in_r²SCAN_eV": 0.06, "relaxed_at_+1,_in_r²SCAN_at_the_lower_cutoff": {"over_the_form_given_at_+1_eV": 1.66, "film's_furthest_atom_from_its_first_place_Å": 3.98}}], "level_(+1/−1)_from_the_conduction_edge_eV": {"r²SCAN": 0.15, "HSE06": -0.07, "DD-PBE0": -0.59, "HISS": -0.42, "HSE06, relaxed": -0.09}, "that_level_with_each_form_at_−1_eV": {"searched as H⁻ on metal": {"r²SCAN": 0.47, "HSE06": 0.27, "DD-PBE0": -0.24, "HISS": -0.09, "HSE06, relaxed": 0.26}, "searched as a hydroxyl beside two trapped electrons": {"r²SCAN": 0.15, "HSE06": -0.07, "DD-PBE0": -0.59, "HISS": -0.42, "HSE06, relaxed": -0.09}}, "stable_charge_at_the_conduction_edge,_before_any_hop": {"r²SCAN": "+1", "HSE06": "−1", "DD-PBE0": "−1", "HISS": "−1", "HSE06, relaxed": "−1"}, "those_methods_agree_on_it": false, "notes": ["At charge +1, it settled outside the places or the bonding that were searched, and the values are for where it went.", "In the second form at −1, the film doesn't go back once the defect is undone, but in r²SCAN stays 1.32 eV over where it began."], "note_on_the_runs": "A run of rough relaxations has up to four, with the time of all and the steps of the longest.", "run_times": ["rough r²SCAN relaxations of a search, in our DFT code, 55 runs (162 to 163 atoms): 65 to 2,653 s each on 4 vCPUs (AMD EPYC, Intel Xeon).", "relaxations with a learned potential, and not DFT, 2 runs (163 atoms): 5 s each on one shared H100.", "r²SCAN relaxation and single point, in our DFT code, 5 runs (162 to 163 atoms): 117 to 349 s each on 8 vCPUs (AMD EPYC, Intel Xeon).", "single points in HSE06, DD-PBE0, HISS, with the search for lower states, in our DFT code, 3 runs (162 to 163 atoms): 39 to 49 s each on one H100.", "HSE06 relaxation and single point, in our DFT code, 4 runs (162 to 163 atoms): 22 to 26 s each on one H100.", "r²SCAN force constants by finite differences, in our DFT code, 3 runs (163 atoms): 268 to 887 s each on 8 vCPUs (AMD EPYC, Intel Xeon).", "single points in HSE06, DD-PBE0, HISS, with the search for lower states, in our DFT code (163 atoms): 696 s on 16 vCPUs (AMD EPYC).", "the molecule H₂ in each method, in our DFT code (2 atoms): 50 s on one H200.", "single points in r²SCAN, HSE06, DD-PBE0, HISS, with the search for lower states, in our DFT code (162 atoms): 104 s on one H100.", "single points in HSE06, with the search for lower states, in our DFT code (162 atoms): 36 s on one H100."]}